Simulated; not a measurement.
{"formula": "PdAs2", "space_group": "Pa-3", "property": "orbital make-up of the electronic states", "method": {"name": "r²SCAN, with Löwdin's projections of the states", "program": "our DFT code", "known_error": "In our tests on 61 crystals, our DFT code and VASP agreed within 0.05 eV on a centre and 1 point on a share nine times in ten, but another choice of orbitals often changes a share by 10 to 60% of itself, and typically moves a centre by 0.1 eV, or by 0.3 for an early metal's d and 0.7 for a metal's p."}, "notes": ["Our DFT code projects the states on free atoms' orbitals, made orthogonal by Löwdin's method, and our own script averages over energy, so counts and shares are approximate.", "A shell's centre is the mean energy of the middle 80% of its filled states, over all its element's atoms, and its marks are the means around their 10% and 90% points. Its count includes its share of the bonds, so a formally empty shell has one too.", "Energies are from the Fermi level, and states are counted down to −12 eV, or −17 for As 4s and As 4p. A shell may have gaps between its marks, so its centre is a mean and needn't be a level. Weight in a distant band can pull a mark far out, and the centre too.", "Densities of states are of both spins, and are converged to about 5%, except beside narrow peaks and in dips. Those at the Fermi level are averaged over about 0.1 eV, so beside a steep edge they take in its tail.", "The rest of the states lies in shells that aren't named, such as most elements' outer s, or in no orbital, as between the atoms. Most metals' empty p shells aren't projected on, so their neighbours' counts and shares take in part of that weight."], "structure": {"cell": {"a": 6.028}, "sites": [["Pd", "4a", 0, 0, 0], ["As", "8c", 0.3841, 0.3841, 0.3841]], "relaxed_in": "r²SCAN", "starting_structure": "a measured one from the Crystallography Open Database"}, "values": {"filled_shells": {"Pd 4d": {"electrons_per_atom": 8.9, "centre_eV": -4.09, "lower_mark_eV": -5.7, "upper_mark_eV": -2.7}, "As 4s": {"electrons_per_atom": 1.7, "centre_eV": -11.0, "lower_mark_eV": -13.1, "upper_mark_eV": -5.4}, "As 4p": {"electrons_per_atom": 3.4, "centre_eV": -3.43, "lower_mark_eV": -7.1, "upper_mark_eV": -0.8}}, "states_at_the_fermi_level_per_eV_per_atom": 0.15, "mean_states_per_eV_per_atom_in_ranges_from_the_fermi_level": {"−1.5 to 0 eV": 0.42, "−0.3 to 0 eV": 0.23, "0 to 0.3 eV": 0.13, "0 to 1.5 eV": 0.33}, "shares_at_the_fermi_level_percent": {"As 4p": 67, "Pd 4d": 20, "As 4s": 9, "the rest": 4}, "states_at_the_fermi_level_per_eV_per_atom_of_its_element": {"Pd 4d": 0.088, "As 4s": 0.02, "As 4p": 0.15}}, "ground_state": {"method": "r²SCAN", "program": "our DFT code", "energy_above_hull_meV_per_atom": 0, "magnetic_order": "none"}, "notes_on_the_results": {"notes": ["Within 1.5 eV of the Fermi level the density of states, per eV and atom and averaged over about 0.1 eV, is highest (0.72) at −1.05 eV. It stays above half of that from −1.43 to −0.73 eV. Within 1.5 eV of the Fermi level it is lowest (0.11) at +0.05 eV."]}, "run_times": {"this_property": ["Our DFT code, r²SCAN single point with density of states (12 atoms, 6×6×6 k-mesh, 11×11×11 k-mesh for the density of states): 11 s on 16 vCPUs (AMD EPYC)."]}}